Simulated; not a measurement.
{"formula": "C20H14ClNO3", "space_group": "P-1", "property": "refractive index and optical absorption", "method": {"name": "r²SCAN+rVV10 by independent particles, moved to HSE06's gap, without excitons, local fields, phonons or spin–orbit coupling", "program": "dft", "known_error": "In our tests on three crystals of molecules or rare-gas atoms the refractive index was 6 to 9% too high, partly because their relaxed cells are denser than the measured ones."}, "notes": ["Local fields, which are strong in a molecule or a molecular ion, would lower the index most along its bonds, and can halve the birefringence, though they hardly changed a carbonate's.", "The onsets rest on HSE06's gap, which is too narrow in such crystals, and leave out excitons, which lower a real edge and so take back much of that error, or reverse it. In our two tests, that gap lay 0.3 and 0.4 eV above the measured edge of absorption.", "Coordinates of k are in the reciprocal axes of the conventional cell.", "The remaining notes are on the crystal's structure and ground state.", "In a crystal of molecules, the gap in r²SCAN+rVV10 was typically 35 to 45% narrower than by G₀W₀ in our tests."], "caution": "The crystal's structure or ground state is in some doubt; see the notes after the results.", "values": {"refractive_index_at_long_wavelengths": 1.88, "electronic_permittivity": 3.55, "refractive_index_at_589_nm": 1.98, "refractive_index_at_589_nm_by_polarisation": {"at 50° from b": 1.67, "at 35° from a": 1.98, "at 32° from c": 2.24}, "birefringence_at_long_wavelengths": 0.449, "birefringence_at_589_nm": 0.562, "abbe_number": 11, "onset_of_direct_absorption_at_1_per_μm_eV": 3.39, "onset_above_band_gap_eV": 0.01, "onset_of_direct_absorption_at_10_per_μm_eV": 3.4, "direct_absorption_at_589_nm_per_μm": 0, "efficiency_of_an_ideal_solar_cell_0.5_μm_thick_by_direct_absorption_percent": 1.7}, "structure": {"cell": {"a": 6.724, "b": 8.624, "c": 14.262, "alpha": 94.5, "beta": 100.71, "gamma": 107.56}, "sites": [["C", "2i", -0.0214, 0.0086, 0.2383], ["C", "2i", 0.0436, 0.1647, 0.1119], ["C", "2i", 0.0826, 0.8881, 0.8222], ["C", "2i", 0.1591, 0.9601, 0.2367], ["C", "2i", 0.1836, 0.2843, 0.9954], ["C", "2i", 0.2251, 0.7323, 0.4956], ["C", "2i", 0.1935, 0.6121, 0.4182], ["C", "2i", 0.2193, 0.3724, 0.919], ["C", "2i", 0.2281, 0.1187, 0.1083], ["C", "2i", 0.2852, 0.0168, 0.1721], ["C", "2i", 0.3186, 0.1968, 0.0335], ["C", "2i", 0.4312, 0.8226, 0.5456], ["C", "2i", 0.4007, 0.3767, 0.8826], ["C", "2i", 0.3682, 0.5805, 0.3914], ["C", "2i", 0.3363, 0.451, 0.3089], ["C", "2i", 0.4372, 0.4675, 0.802], ["C", "2i", 0.4253, 0.3291, 0.5575], ["C", "2i", 0.3936, 0.2076, 0.4814], ["C", "2i", 0.4986, 0.2012, 0.9959], ["C", "2i", 0.4613, 0.7082, 0.0778], ["H", "2i", 0.0891, 0.7561, 0.5169], ["H", "2i", 0.0694, 0.6599, 0.9571], ["H", "2i", 0.0324, 0.5417, 0.3788], ["H", "2i", 0.1329, 0.4952, 0.8272], ["H", "2i", 0.22, 0.8497, 0.8171], ["H", "2i", 0.1977, 0.8786, 0.2859], ["H", "2i", 0.1699, 0.3729, 0.2873], ["H", "2i", 0.2902, 0.3564, 0.5776], ["H", "2i", 0.2328, 0.1368, 0.4422], ["H", "2i", 0.4557, 0.9165, 0.6056], ["H", "2i", 0.3226, 0.7006, 0.1078], ["H", "2i", 0.4258, 0.9804, 0.1712], ["H", "2i", 0.397, 0.8665, 0.9765], ["H", "2i", 0.561, 0.6242, 0.6751], ["O", "2i", 0.0804, 0.4488, 0.8836], ["O", "2i", 0.311, 0.5334, 0.7618], ["O", "2i", 0.3818, 0.5279, 0.2243], ["N", "2i", 0.0178, 0.2628, 0.0422], ["Cl", "2i", 0.1748, 0.0643, 0.6791]], "relaxed_in": "r²SCAN+rVV10", "starting_structure": "a measured one from the Crystallography Open Database"}, "ground_state": {"method": "r²SCAN+rVV10", "program": "dft", "energy_above_hull_meV_per_atom": 223, "magnetic_order": "none"}, "notes_on_the_results": {"notes": ["Every transition is moved up by 0.67 eV, which makes the least direct gap 3.39 eV, as in HSE06. That is also its band gap, to within 0.02 eV.", "The transition across r²SCAN+rVV10's least direct gap, at a point near k = (0.14, 0.28, 0.06), is weak: its Kane energy 2|p|²/m is 0.58 eV, as a mean over polarisations. The first transition at that point whose mean Kane energy is 1 eV or more lies 0.64 eV higher. But absorption is strong just above that gap, so the transition across the least direct gap doesn't describe the edge.", "Some polarisation reaches 1 per μm at 3.39 eV, and at 3.81 eV all of them do, a spread of 0.42 eV. The first polarisation lies at 12° from a and the last at 52° from c, 84° apart.", "Up to 10 eV, the mean ε₂, smoothed by 0.1 eV, has peaks of 5.9 at 4.0 eV, 2.7 at 5.0 eV and 3.4 at 5.6 eV.", "The remaining notes are on the crystal's structure and ground state.", "The crystal's relaxation moved far from the starting structure.", "Its volume ends 7% smaller than in the measured structure from which it began. The calculation leaves out thermal and zero-point expansion."]}, "run_times": {"this_property": ["HSE06 single point with band energies (78 atoms, 12 k-points, bands at 9 k-points): 59 s on 32 vCPUs (Intel Xeon).", "r²SCAN+rVV10 single point with independent-particle optics (78 atoms, 24 k-points, 12-point k-mesh for the optics, 311 bands, k·p interpolation between the k-points): 84 s on 16 vCPUs (Intel Xeon).", "r²SCAN+rVV10 single point with independent-particle optics (78 atoms, 24 k-points, 1 k-point for the optics, 109 empty bands): 77 s on 16 vCPUs (Intel Xeon).", "Together these used 74 vCPU-minutes."]}}